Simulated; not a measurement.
{"formula": "Y2Be2SiO7", "space_group": "P-42_1m", "property": "dielectric response", "method": {"name": "r²SCAN perturbation theory, at 0 K", "program": "dft", "known_error": "In our tests against measurements, in r²SCAN, electronic permittivities of main-group and closed-shell compounds were typically 4% too high (65 crystals), and static ones under 20 were 4% off (85, mostly measured at room temperature)."}, "notes": ["The indices and the reflectance, at normal incidence, hold well below the gap and above the vibrations, and the polarisability is by Clausius and Mossotti's relation. A single permittivity is a mean over directions, and the single index and the reflectance follow from the mean electronic permittivity. The principal indices are listed lowest first, and the birefringence is their spread.", "Tensors have x along a and y in the plane of a and b, and a Born tensor is that of the atom at its site's listed position, with a row for each direction of the field. An element's sites are numbered in the structure's order.", "The listed frequencies are harmonic, at Γ and transverse, with each degenerate set given once. Stability away from Γ wasn't calculated.", "The static permittivity is for a cell that keeps its shape, so it leaves out any part from a piezoelectric strain.", "The remaining notes are on the crystal's structure and ground state.", "The gap in r²SCAN is typically 20 to 30% too narrow, by our tests."], "values": {"static_permittivity": 10.7, "electronic_permittivity": 3.39, "ionic_permittivity": 7.35, "refractive_index": 1.84, "principal_refractive_indices": [1.816, 1.853, 1.853], "birefringence": 0.037, "reflectance_below_the_gap": 0.088, "electronic_polarisability_Å3_per_formula_unit": 13.3, "static_permittivity_tensor": [[11.5, 0, 0], [0, 11.5, 0], [0, 0, 9.12]], "electronic_permittivity_tensor": [[3.43, 0, 0], [0, 3.43, 0], [0, 0, 3.3]], "born_charges_e": [{"site": "Y", "mean": 3.7, "tensor": [[3.83, 0.43, -0.07], [0.43, 3.83, -0.07], [-0.18, -0.18, 3.43]]}, {"site": "Be", "mean": 1.81, "tensor": [[1.68, -0.03, -0.01], [-0.03, 1.68, -0.01], [0.12, 0.12, 2.06]]}, {"site": "Si", "mean": 3.37, "tensor": [[3.39, 0.1, 0], [-0.1, 3.39, 0], [0, 0, 3.33]]}, {"site": "O1", "mean": -2.09, "tensor": [[-2.05, 0.05, 0], [0.05, -2.05, 0], [0, 0, -2.16]]}, {"site": "O2", "mean": -2.18, "tensor": [[-2.15, -0.26, 0], [-0.26, -2.15, 0], [0, 0, -2.23]]}, {"site": "O3", "mean": -1.98, "tensor": [[-1.9, -0.22, 0.29], [-0.14, -2.13, 0.22], [0.26, 0.29, -1.92]]}], "infrared_active_frequencies_cm-1": [115, 187, 198, 247, 257, 280, 284, 296, 340, 382, 383, 408, 427, 463, 465, 490, 559, 571, 580, 643, 685, 779, 796, 901, 921, 925, 975, 1023], "permittivity_that_each_adds": [0.1, 0.27, 2.12, 1.1, 0.15, 0.38, 0.06, 0.48, 0.14, 0.41, 0.35, 0.01, 0.02, 0.16, 0.0, 0.19, 0.01, 0.0, 0.51, 0.01, 0.14, 0.04, 0.13, 0.06, 0.14, 0.14, 0.19, 0.01], "other_optical_frequencies_cm-1": [116, 152, 153, 203, 243, 272, 297, 299, 319, 343, 372, 399, 483, 499, 527, 638, 641, 645, 759, 880, 906, 918, 922], "highest_polar_longitudinal_frequency_cm-1": 1101}, "structure": {"cell": {"a": 7.285, "c": 4.754}, "sites": [["Y", "4e", 0.1591, 0.6591, 0.4932], ["Be", "4e", 0.3631, 0.8631, 0.0407], ["Si", "2a", 0, 0, 0], ["O", "2c", 0, 0.5, 0.8186], ["O", "4e", 0.3584, 0.8584, 0.7087], ["O", "8f", 0.0814, 0.1626, 0.8007]], "relaxed_in": "r²SCAN", "starting_structure": "a measured one from the Crystallography Open Database"}, "ground_state": {"method": "r²SCAN", "program": "dft", "energy_above_hull_meV_per_atom": 0, "magnetic_order": "none"}, "notes_on_the_results": {"notes": ["Of the 7.35 that the ions add to the mean permittivity, 2.12 comes from the vibration at 198 cm⁻¹ (kinetic energy 45% Y and 41% O) and 1.10 from that at 247 cm⁻¹ (44% Y, 44% O and 12% Si). The lowest vibration that adds 0.1 or more is at 187 cm⁻¹ (76% Y and 17% O), and adds 0.27. The polar vibrations' mean frequency, weighted by what each adds and taken over inverse squares, is 264 cm⁻¹. That leaves out those under 187 cm⁻¹, which together add only 0.10.", "The lowest optical vibration's kinetic energy is 70% Y and 25% O, and the highest one's 58% O, 24% Si and 18% Be."]}, "run_times": {"this_property": ["r²SCAN DFPT Γ-point phonons, permittivity and Born charges with their ground state (24 atoms, 48 k-points, further k-points of its own for the field's response): 51 s on 16 vCPUs (AMD EPYC)."]}}